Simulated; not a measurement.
{"formula": "Ag3FeBr2F6", "space_group": "C2", "property": "plasma frequency and Fermi velocity", "method": {"name": "r²SCAN+U (U = 2.5 eV on Fe)", "program": "The DFT code and BoltzTraP2 26.3.1", "known_error": "In our tests on 28 metals, its plasma frequencies missed the measured ones by 13% in the median and were mostly too high, most of all in the magnets Fe and FeSn, at 1.7 and 2.6 times the measured."}, "notes": ["BoltzTraP2 interpolated the bands from 728 irreducible k-points. The sums over the Fermi surface are at 300 K, without spin–orbit coupling. The plasma frequency is Drude's, unscreened. All electrons are taken to have one mean free path λ, which isn't calculated. Correlations that make electrons heavier are left out.", "These figures depend on the U, and this method can leave a real Mott insulator metallic.", "These are the figures of the magnetic order that is given, and can change much with that order.", "The remaining notes are on the crystal's structure and ground state.", "r²SCAN+U can choose the wrong magnetic order, or give one to a crystal that really has none."], "caution": "The crystal's structure or ground state is in some doubt; see the notes after the results.", "structure": {"cell": {"a": 12.791, "b": 6.238, "c": 5.196, "beta": 90.55}, "sites": [["Ag", "2a", 0, 0, 0], ["Ag", "4c", 0.2193, 0.2036, 0.4229], ["Fe", "2b", 0, 0.5146, 0.5], ["Br", "4c", 0.1931, 0.9993, 0.8578], ["F", "4c", 0.0493, 0.2795, 0.2756], ["F", "4c", 0.0493, 0.7292, 0.2737], ["F", "4c", 0.1393, 0.4954, 0.6527]], "relaxed_in": "r²SCAN+U (U = 2.5 eV on Fe)", "starting_structure": "a calculated one from the Alexandria database"}, "values": {"plasma_frequency_eV": 0.77, "rms_fermi_velocity_1e5_m_per_s": 1.08, "resistivity_times_mean_free_path_1e-16_ohm_m2": 106, "lowest_plasma_frequency_eV": 0.45, "highest_plasma_frequency_eV": 0.94, "resistivity_times_mean_free_path_along_best_axis_1e-16_ohm_m2": 79.8, "resistivity_times_mean_free_path_along_worst_axis_1e-16_ohm_m2": 233, "spin_polarisation_of_current_percent": 100}, "ground_state": {"method": "r²SCAN+U", "program": "dft", "energy_above_hull_meV_per_atom": 58, "magnetic_order": "ferrimagnetic"}, "notes_on_the_results": {"notes": ["The plasma frequency is 0.94 eV along b, 0.83 at 16° from c and 0.45 at 16° from the normal to the bc plane, with a root mean square of 0.77.", "The resistivity times λ is 79.8 × 10⁻¹⁶ Ω m² along b, 87.4 at 21° from c and 233 along [101], with a harmonic mean of 106.", "The mean plasma frequency is 0.77 eV for the majority spin and 0.01 eV for the minority spin, which add in squares. In these sums the two spins have 0.33 and 0.00 states per eV and atom. With one relaxation time, the current's spin polarisation is 100%, in favour of the majority spin.", "The remaining notes are on the crystal's structure and ground state.", "The crystal's relaxation moved far from the starting structure.", "The crystal's relaxation began in space group C2/m with 12 atoms in the primitive cell, and didn't keep that symmetry.", "The crystal comes out as a metal with its U, which suits insulators: a U favours moments, and an order of charges or orbitals that would open a gap can be missed."]}, "run_times": {"this_property": ["r²SCAN+U single point with band energies, 6 runs (12 atoms, 432 k-points, spin-polarised): from 73 s (bands at 101 k-points) to 4.4 min (bands at 364 k-points) on 16 vCPUs (Intel Xeon), summing to 14 min.", "BoltzTraP2, band interpolation and Boltzmann transport, 3 runs (12 atoms, 6 bands): from 3 s (101 irreducible k-points) to 7 s (728 irreducible k-points) on 4 vCPUs (AMD EPYC), summing to 14 s.", "Together these used 3.8 vCPU-hours."]}}